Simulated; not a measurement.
{"formula": "Ti6Mo5Ni", "space_group": "Cmmm", "property": "relaxed structure and formation energy", "method": {"name": "r²SCAN", "program": "dft", "known_error": "On alloys and other crystals with few anions or none in our tests, it missed measured formation enthalpies by 0.05 eV per atom and volumes by 1.5% on average. Its competing phases and elements may have used any of our builds. Put on one zero, their energies agreed within 0.13 meV per atom in nine of ten, but about one magnetic run in fifty ended in another state."}, "notes": ["A learned potential took the relaxation's first steps, and DFT finished it. No distortion of lower symmetry was looked for, except any that an order of spins or orbitals brings, so the crystal may be unstable against one.", "The hull is built from a list of measured and predicted phases of these elements, in the same method. Most of those were relaxed by a learned potential and then loosely by DFT, which in a few left the potential's cell as it was.", "In our tests the cohesive energies of 22 transition metals missed by 0.4 eV per atom on average, and a compound carries its elements' errors in proportion.", "The states at the Fermi level are averaged over about 0.1 eV.", "A label such as Ti1 counts that element's sites, in the structure's order.", "The formation energy is relative to ω-Ti (lower in r²SCAN than its usual form), bcc Mo and ferromagnetic fcc Ni.", "Our list of phases has no other structure of this formula, so none was compared."], "structure": {"cell": {"a": 4.43, "b": 13.217, "c": 6.255}, "sites": [["Ti", "4k", 0, 0, 0.2514], ["Ti", "8n", 0, 0.3336, 0.2546], ["Mo", "2b", 0.5, 0, 0], ["Mo", "4i", 0, 0.1659, 0], ["Mo", "4j", 0, 0.1642, 0.5], ["Ni", "2c", 0.5, 0, 0.5]], "relaxed_in": "r²SCAN", "before_relaxation": {"source": "a calculated one from the Alexandria database", "space_group": "Cmmm", "cell": {"a": 4.45, "b": 13.256, "c": 6.305}, "sites": [["Ti", "4k", 0, 0, 0.251], ["Ti", "8n", 0, 0.3333, 0.2535], ["Mo", "2b", 0.5, 0, 0], ["Mo", "4i", 0, 0.1659, 0], ["Mo", "4j", 0, 0.1648, 0.5], ["Ni", "2c", 0.5, 0, 0.5]]}}, "values": {"formation_energy_eV_per_atom": -0.101, "energy_above_hull_meV_per_atom": 70, "cohesive_energy_eV_per_atom": 5.18, "band_gap_eV": 0.0, "states_at_fermi_level_per_eV_per_atom": 1.05, "unenhanced_sommerfeld_coefficient_mJ_per_K2_per_mol_of_atoms": 2.48, "density_g_per_cm3": 7.49, "volume_Å3_per_atom": 15.26, "magnetic_order": "none", "dimensions_of_bonding": 3, "is_polar": false, "nearest_neighbours_Å": {"Ti–Mo": 2.67, "Ti–Ni": 2.68}, "neighbours": {"Ti1": "6 Mo (2 at 2.67, 2 at 2.70 and 2 at 2.72 Å), 2 Ni at 2.71 Å and 6 Ti (1 at 3.11, 4 at 3.12 and 1 at 3.15 Å)", "Ti2": "1 Ni at 2.68 Å, 7 Mo at 2.70 to 2.73 Å and 6 Ti at 3.07 to 3.19 Å", "Mo1": "8 Ti at 2.72 Å, 4 Mo at 3.12 Å and 2 Ni at 3.13 Å", "Mo2": "8 Ti (2 at 2.70 and 6 at 2.73 Å) and 6 Mo (2 at 3.12, 2 at 3.13 and 2 at 3.14 Å)", "Mo3": "8 Ti (2 at 2.67, 4 at 2.70 and 2 at 2.71 Å), 2 Ni at 3.10 Å and 4 Mo (2 at 3.13 and 2 at 3.17 Å)", "Ni": "8 Ti (4 at 2.68 and 4 at 2.71 Å) and 6 Mo (4 at 3.10 and 2 at 3.13 Å)"}, "lowest_mixture_of_other_formulas": [{"formula": "Ti3Mo2", "space_group": "R-3m", "share_of_atoms": 0.417, "formation_energy_eV_per_atom": -0.101, "structure_is_by_analogy": true}, {"formula": "Ti2MoNi", "space_group": "Fm-3m", "share_of_atoms": 0.333, "formation_energy_eV_per_atom": -0.278, "structure_is_from": "the Materials Project"}, {"formula": "TiMo2", "space_group": "I4/mmm", "share_of_atoms": 0.25, "formation_energy_eV_per_atom": -0.147, "structure_is_from": "OQMD"}], "energy_above_that_mixture_meV_per_atom": 70}, "notes_on_the_results": {"notes": ["No lower state came from starting with parallel or opposed spins."]}, "run_times": {"relaxation_and_ground_state": ["The learned potential PET-OMat, first guess at the structure, which DFT may not use (12 atoms): 13 s on 4 vCPUs (AMD EPYC).", "r²SCAN single point, 19 runs (12 atoms): from 13 s (200 k-points, light settings) to 41 s (200 k-points, spin-polarised, light settings) on 4 vCPUs, summing to 8.1 min.", "r²SCAN single point, 2 runs (24 atoms, spin-polarised, light settings): 17 s (100 k-points) and 27 s (96 k-points) on 16 vCPUs (AMD EPYC).", "r²SCAN relaxation, 2 runs (12 atoms): 12 s (192 k-points, 6 steps) and 16 s (480 k-points, 4 steps) on 16 vCPUs (AMD EPYC).", "r²SCAN single point with band energies (12 atoms, 270 k-points, bands at 214 k-points): 17 s on 16 vCPUs (AMD EPYC).", "Together these used 57 vCPU-minutes."]}}